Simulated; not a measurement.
{"fragment": "CH2N", "formula": "CH2N", "face": "RhAl(110)", "about": "Part of a network of reactions for the thermal atomic layer deposition of RhAl on itself. The slab was cut from the crystal at rev-vdW-DF2's lattice (a = 2.990 Å), and is 6.4 Å thick, with its lowest 50% of atoms held and Al and Rh outermost. In rev-vdW-DF2 it had the lowest surface energy of 8 endings of 5 low-index faces that aren't polar, each in its smallest cell, at chemical potentials midway between those of the film's equilibria with its two neighbouring solids. In rev-vdW-DF2's tests of this slab with Cl, CO and an adatom, a finer k-mesh than the energies' moved an energy of adsorption by up to 0.04 eV (2.3%), a wider cell (where the site was the same) by 0.009 eV (0.5%), and more held layers by 0.06 eV (3.7%), where the percentages are of those energies' mean size.", "method": "Plane-wave PAW DFT. rev-vdW-DF2 made the structures and vibrations, from starts that learned potentials proposed, and r²SCAN+rVV10, optB88-vdW and RPBE are single points on those structures. optB88-vdW is close kin to rev-vdW-DF2, so their agreement shows little, and RPBE has no dispersion, so it binds large fragments too weakly. A star marks what is adsorbed. Each fragment is alone in its cell on a clean face, where a film that grows is crowded and rough. Energies are electronic, with no zero-point energy unless they say so. The slab is Al32Rh32, with its lowest 32 atoms held, in a cell of 1.01 nm² by 22.5 Å, with a dipole correction. Its k-mesh is 2×2 shifted for structures and 3×3 for energies, which are extrapolated from a Gaussian smearing of 0.2 eV. Each energy had a search for lower electronic states. rev-vdW-DF2's also tested for a magnet, and the other methods have spin only where it found one. Free molecules and solids were relaxed in rev-vdW-DF2 too, in cells and meshes of their own, and each method has one cutoff for them and the slab. Atoms count as bonded within 1.22 times the sum of their covalent radii plus 0.1 Å, and hollows of different stacking aren't told apart. Wavenumbers are with the slab held still, so by the reduced mass the stretch of a bond to one of its atoms is too low, by up to about half where that atom is much the lighter.", "search": "The learned potential PET-MAD relaxed 40 starts, which were made by docking it at random sites. It then tried 16 changes to the lowest. Another learned potential relaxed 96 more starts. DFT relaxed 2 of the proposed structures.", "known_errors": ["Against 9 binding energies of H, O and small molecules on Ru, Rh and Ir, derived from measurements, the mean absolute error was 0.33 eV (29% of the mean size) in rev-vdW-DF2, 0.49 (43%) in r²SCAN+rVV10, 0.33 (29%) in optB88-vdW and 0.29 (25%) in RPBE. In rev-vdW-DF2, all of them were too strong. RPBE's error is mostly that of NH₃ and two alkanes, which it binds too weakly or not at all. In rev-vdW-DF2, 7 differences between them of over 0.2 eV (0.61 on average) were 25% off, and 100% had the right sign. So rev-vdW-DF2 missed our pass mark (0.2 eV and 25%, with differences under 50% off and 85% right in sign). Trends between faces are barely tested. No measured case had a halogen, a precursor or a large ligand, or was on Mo or a compound.", "A random 75 early fragments were searched again, about three times as hard and from another seed. In rev-vdW-DF2 that found a state over 0.1 eV lower (3% of a mean formation energy) in 6 of them, by at most 0.8 eV. The larger ones among them had had about 50 to 65 starts on PET-MAD, where later ones have 112."], "formation_energy_eV": {"reaction": "CH4(g) + NH3(g) → CH2N* + 2.5 H2(g)", "rev-vdW-DF2": 1.16, "r²SCAN+rVV10": 1.3, "optB88-vdW": 1.12, "RPBE": 2.0, "range": "0.88 eV, 63% of their mean size (0.18 eV without RPBE)", "signs": "agree"}, "in_rev-vdW-DF2": {"bonded": "C to 1 Rh; N to 1 Al and 2 Rh", "bonds_to_the_slab_Å": {"C1–Rh(s)": [2.28], "N4–Al(s)": [1.87], "N4–Rh(s)": [2.11, 2.2]}, "own_bonds_Å": {"C1–H2": 1.1, "C1–H3": 1.1, "C1–N4": 1.34}, "bader_charge_e": -0.88, "bader_charges_e": {"C1": 0.43, "H2": 0.04, "H3": 0.04, "N4": -1.39}, "work_function_eV": {"clean": 5.05, "with_it": 4.72}, "d_band_centre_of_the_bonded_atoms_when_clean_eV": -1.61, "largest_move_of_a_slab_atom_Å": 0.23, "wavenumbers_cm-1": "176 216 341 397 469 667 898 1118 1301 1470 2965 3052", "poses_and_their_eV_above_it_on_the_structures_mesh": [["C to 1 Rh; N to 2 Al and 1 Rh", -0.06], ["C to 1 Rh; N to 1 Al and 2 Rh", 0.0]], "structure_Å": "C1 0.00 0.00 2.05; H2 -0.92 0.33 2.54; H3 0.94 0.23 2.57; N4 -0.04 -1.02 1.19; Rh(s) 0.09 0.76 -0.10; Al(s) 1.24 -1.83 0.08; Rh(s) -1.60 -1.56 -0.13"}, "run_times": ["a search for a fragment's poses with the learned potential PET-MAD (68 atoms): 100 s on 16 vCPUs (AMD EPYC).", "relaxations with a learned potential, and not DFT (68 atoms): 14 s on one shared H100.", "rev-vdW-DF2 relaxation of a slab, 3 runs (64 to 68 atoms): 21 to 135 s each on 16 vCPUs (AMD EPYC, Intel Xeon).", "rev-vdW-DF2 single point on a slab, with a search for lower electronic states, 4 runs (64 to 68 atoms): 12 to 350 s each on 16 vCPUs (AMD EPYC, Intel Xeon).", "r²SCAN+rVV10 single point on a slab, with a search for lower electronic states, 2 runs (64 to 68 atoms): 55 to 97 s each on 16 vCPUs (AMD EPYC).", "optB88-vdW single point on a slab, with a search for lower electronic states, 2 runs (64 to 68 atoms): 19 to 38 s each on 16 vCPUs (AMD EPYC).", "RPBE single point on a slab, with a search for lower electronic states, 2 runs (64 to 68 atoms): 16 to 55 s each on 16 vCPUs (AMD EPYC, Intel Xeon).", "rev-vdW-DF2 force constants of an adsorbate by finite differences in the DFT code (68 atoms): 253 s on 16 vCPUs (AMD EPYC)."]}